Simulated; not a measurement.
{"formula": "La2MgNi2", "space_group": "Cmmm", "property": "relaxed structure and formation energy", "method": {"name": "r²SCAN", "program": "dft", "known_error": "On alloys and other crystals with few anions or none in our tests, it missed measured formation enthalpies by 0.05 eV per atom and volumes by 1.5% on average. Its competing phases and elements may have used any of our builds. Put on one zero, their energies agreed within 0.13 meV per atom in nine of ten, but about one magnetic run in fifty ended in another state."}, "notes": ["A learned potential took the relaxation's first steps, and DFT finished it. No distortion of lower symmetry was looked for, except any that an order of spins or orbitals brings, so the crystal may be unstable against one.", "The hull is built from a list of measured and predicted phases of these elements, in the same method. Most of those were relaxed by a learned potential and then loosely by DFT, which in a few left the potential's cell as it was.", "In our tests the cohesive energies of 22 transition metals missed by 0.4 eV per atom on average, and a compound carries its elements' errors in proportion.", "The states at the Fermi level are averaged over about 0.1 eV.", "The formation energy is relative to double hcp La, hcp Mg and ferromagnetic fcc Ni."], "values": {"formation_energy_eV_per_atom": -0.256, "energy_above_hull_meV_per_atom": 0, "cohesive_energy_eV_per_atom": 4.03, "band_gap_eV": 0.0, "states_at_fermi_level_per_eV_per_atom": 0.77, "unenhanced_sommerfeld_coefficient_mJ_per_K2_per_mol_of_atoms": 1.82, "density_g_per_cm3": 5.91, "volume_Å3_per_atom": 23.58, "magnetic_order": "none", "dimensions_of_bonding": 3, "is_polar": false, "nearest_neighbours_Å": {"Ni–Ni": 2.48, "La–Ni": 2.94, "Mg–Ni": 3.06}, "neighbours": {"La": "6 Ni (4 at 2.94 and 2 at 3.07 Å), 4 Mg at 3.51 Å and 4 La (2 at 3.87 and 2 at 3.88 Å)", "Mg": "2 Ni at 3.06 Å (180° apart) and 8 La at 3.51 Å", "Ni": "2 Ni at 2.48 Å (108° apart), 6 La (4 at 2.94 and 2 at 3.07 Å) and 1 Mg at 3.06 Å"}, "shortest_distances_of_other_pairs_Å": {"Mg–Mg": 3.88}, "lowest_mixture_of_other_formulas": [{"formula": "LaNi", "space_group": "Cmcm", "share_of_atoms": 0.6, "formation_energy_eV_per_atom": -0.264, "structure_is_from": "the Materials Project"}, {"formula": "LaMg2Ni", "space_group": "Cmcm", "share_of_atoms": 0.4, "formation_energy_eV_per_atom": -0.208, "structure_is_from": "the Materials Project"}], "energy_above_that_mixture_meV_per_atom": -14}, "structure": {"cell": {"a": 4.009, "b": 15.145, "c": 3.883}, "sites": [["La", "4i", 0, 0.1409, 0], ["Mg", "2c", 0.5, 0, 0.5], ["Ni", "4j", 0, 0.298, 0.5]], "relaxed_in": "r²SCAN", "before_relaxation": {"source": "a calculated one from the Alexandria database", "space_group": "Cmmm", "cell": {"a": 4.09, "b": 14.873, "c": 3.882}, "sites": [["La", "4i", 0, 0.1413, 0], ["Mg", "2c", 0.5, 0, 0.5], ["Ni", "4j", 0, 0.3011, 0.5]]}}, "notes_on_the_results": {"notes": ["Another structure of this formula, one from the Materials Project in space group P4/mbm, lies 8 meV per atom above the crystal.", "No lower state came from starting with parallel or opposed spins."]}, "run_times": {"relaxation_and_ground_state": ["The learned potential PET-OMat, first guess at the structure, which DFT may not use (5 atoms): 8 s on 4 vCPUs (Intel Xeon).", "r²SCAN single point, 16 runs: from 9 s (5 atoms, 384 k-points, light settings) to 30 s (10 atoms, 135 k-points, spin-polarised, light settings) on 4 vCPUs (Intel Xeon), summing to 5.1 min.", "r²SCAN single point, 3 runs (10 atoms, spin-polarised, light settings): from 14 s (160 k-points) to 22 s (168 k-points) on 16 vCPUs (Intel Xeon), summing to 58 s.", "r²SCAN relaxation (5 atoms, 320 k-points, 6 steps): 25 s on 4 vCPUs (Intel Xeon).", "r²SCAN single point with band energies (5 atoms, 384 k-points, bands at 302 k-points): 23 s on 4 vCPUs (Intel Xeon).", "Together these used 40 vCPU-minutes."]}}